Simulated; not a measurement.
{"formula": "Cu2BeSnS4", "space_group": "I-42m", "property": "point defect", "of": {"defect": "S vacancy"}, "method": {"name": "DD-RSH-CAM supercell at one k-point, with the atoms held where r²SCAN left them after a search in PBEsol, and corrected for its size", "program": "VASP 6.6.1, with our DFT code for the band gap and the permittivities, and pydefect 0.10.1 for the correction", "known_error": "Seven anion vacancies' levels were 0.2 eV from measured ones on average."}, "notes": ["Those differ slightly, which adds to the error of any difference between the runs, and can by itself fail a check.", "The remaining notes are on the crystal's structure and ground state.", "r²SCAN puts Cu's and Ag's filled d levels too high, so such a compound's gap is typically 0.6 to 1.1 eV too narrow, and can close."], "caution": "Some of these results are doubtful; see the notes after them.", "structure": {"cell": {"a": 5.23, "c": 10.712}, "sites": [["Cu", "4d", 0, 0.5, 0.25], ["Be", "2a", 0, 0, 0], ["Sn", "2b", 0, 0, 0.5], ["S", "8i", 0.2243, 0.2243, 0.1255]], "relaxed_in": "r²SCAN", "starting_structure": "a calculated one, made by putting other elements into a structure from the Materials Project or the Crystallography Open Database and relaxing it with the learned potential PET-OMat"}, "values": {"host_band_gap_eV": 1.53, "stable_charges": [0], "transition_levels": []}, "ground_state": {"method": "r²SCAN", "program": "our DFT code", "energy_above_hull_meV_per_atom": 26, "magnetic_order": "none"}, "notes_on_the_results": {"notes": ["Charges from +2 to −2 were calculated, in a supercell of 48 atoms whose images lie 9.9 Å apart. There, at one mean-value k-point, away from Γ, VASP relaxed twelve defect structures with PBEsol, and then, with r²SCAN, the best at each charge that the defect held. A relaxation stops, often at its first step in the second functional, once it is predicted to gain under 4 meV more in the first or 8 meV in the second, and that gain is counted. One that runs out of steps may have up to 50 meV left. The size correction (after Kumagai and Oba) uses a static permittivity of 9.6 to 10.8 by axis, from our DFT code's perturbation theory with r²SCAN. That functional gives this crystal a direct gap of only 0.34 eV, so the permittivity is a rough one, from a coarse k-mesh that avoids the points of high symmetry.", "VASP then ran DD-RSH-CAM on three of the defect's structures and on the perfect cell, with the atoms held. Those are the states that were stable in r²SCAN or might become so, and the hybrid hasn't tested any other charge. The valence-band top is the perfect cell's highest level, moved by r²SCAN's step from its k-point to the true top, and the gap of 1.5 eV is DD-RSH-CAM's by our DFT code. These values leave out spin–orbit coupling, which hardly changes the ground state's gap. DD-RSH-CAM's share of exact exchange falls from 100% at short range to 11% at long range, which is the inverse of the crystal's electronic permittivity, and is half way between at 0.4 Å. In our tests DD-RSH-CAM gives Cu₂O its measured gap, but makes those of CuCl, CuBr and CuI 0.5 to 0.8 eV too wide.", "The defect is neutral at every Fermi level, with no level found in the gap. No positive state was found to be stable in the gap. No negative state was found to be stable in the gap (though the crossing (0/−1) lies only 0.27 eV inside the conduction band).", "Counting from the valence-band top, the study from r²SCAN's energies, in HSE06's gap of 1.2 eV, has no level in the gap.", "At a charge of 0, its nearest Be (at first 2.13 Å away) moves about 0.55 Å outwards, its 2 nearest Cu (at first 2.29 Å away) move about 0.45 Å outwards, and its nearest Sn (at first 2.44 Å away) moves about 0.55 Å inwards."]}, "run_times": {"this_property": ["Our DFT code, r²SCAN DFPT permittivity and Born charges with their ground state (8 atoms, 245 k-points, further k-points of its own for the field's response): 51 s on 16 vCPUs (AMD EPYC).", "Our DFT code, RPA@r²SCAN dielectric matrix at one q-point with its ground state (8 atoms, 9 k-points, 1,315 empty bands, 150 eV screening cutoff): 34 s on 16 vCPUs (AMD EPYC).", "Our DFT code, DD-RSH-CAM single point (8 atoms, 5×5×5 k-mesh): 41 s on 16 vCPUs (AMD EPYC).", "Our DFT code, DD-RSH-CAM's screened stand-in single point with band energies (8 atoms, 5×5×5 k-mesh, bands at 1 k-point): 50 s on 16 vCPUs (Intel Xeon).", "Our DFT code, HSE06 single point with band energies (8 atoms, 5×5×5 k-mesh, bands at 1 k-point): 39 s on 16 vCPUs (AMD EPYC).", "Our DFT code, r²SCAN single point with band energies (8 atoms, 147 k-points, bands at 4 k-points): 9 s on 4 vCPUs (AMD EPYC).", "Our DFT code, r²SCAN DFPT permittivity and Born charges with their ground state (8 atoms, 75 k-points): 4.8 min on 4 vCPUs (AMD EPYC).", "Our DFT code, r²SCAN DFPT Γ-point phonons with their ground state (8 atoms, 75 k-points): 15 min on 4 vCPUs (AMD EPYC).", "pydefect, finite-size charge corrections, 13 runs: 2 to 3 s each on 4 vCPUs (AMD EPYC), summing to 30 s.", "Its runs, timed or not, include those on the perfect crystal, and the semilocal search for the defect's structures."]}}